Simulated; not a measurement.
{"material": "AlN with In on 50% of the cation sites, stress-free", "wanted": "its permittivity, stiffness and piezoelectric constants", "series": ["AlN with 24 X on cation sites, in a cell of 48 formula units, stress-free: the element X changes", "AlN with n In on cation sites, in a cell of 48 formula units, stress-free: the number n changes"], "method": "Plane-wave PAW DFT in our DFT code, at 0 K, in a neutral periodic cell of 48 formula units, Al24In24N48, with a smooth cutoff centred at 570 eV (510 in HSE06). Structures were searched with the learned potential PET-MAD, and relaxed on the forces of r²SCAN+rVV10. The cations are in one fixed quasi-random arrangement. The cell's a and c are relaxed, and it keeps its hexagonal shape. Values in r²SCAN, PBEsol, LDA and HSE06 are each relaxed again in that functional, on its own lattice. Gaps are between the last filled and the first empty level on four k-points that include Γ, after a search for lower electronic states. Optical permittivities and Born charges are by perturbation theory, on k-points that our DFT code refines. The ions' harmonic response, the stiffness and the Berry phases are by finite differences on the k-point (¼, ¼, ¼), and in HSE06 on those four points.", "definitions": "Permittivities are relative and at fixed strain, stiffnesses are at fixed field, and piezoelectric constants are the proper ones. All are those of one domain, with no part from moving walls, hopping defects or a change of phase. Axis 3 is c, from a cation to the anion that it bonds along c, and the tensors are averaged about it. d33f = e33/C33 and e31f = e31 − e33·C13/C33 are a clamped film's, kt² = e33²/(e33² + ε₀·ε33·C33), and the sound speed is the longitudinal one at open circuit. The effective polar frequency is that at which one vibration with all the Born charges' strength would give the ions' part of the permittivity. The shifts are means along axis 3, for a field or a strain along it, and linearity is tested only there. Coordinations are Hoppe's effective ones.", "known_errors": ["Mean errors of r²SCAN+rVV10 against measurements at room temperature, with marks that were set beforehand: undoped wurtzites' stiffness, 5% on 15 values (mark 10%); undoped wurtzites' piezoelectric constants, 17% on 6 values (mark 20%); undoped wurtzites' static permittivity, 8% on 5 values (mark 15%); AlScN's stiffness, 5% on 14 values (mark 10%) and 8% on 6 changes with doping (mark 50%); AlScN's piezoelectric constants e, 10% on 11 values (mark 20%) and 22% on 2 changes with doping (mark 50%); AlScN's piezoelectric constants d, 13% on 7 values (mark 30%); d33 in wurtzite alloys other than AlScN, 57% on 4 values (mark 30%), which misses; their gain in d33, 37% on 6 changes with doping (mark 50%); AlN alloys' coupling, 36% on 7 values (mark 30%) and 65% on 2 changes with doping (mark 50%), which misses; AlN alloys' sound speed, 6% on 5 values (mark 7%) and 20% on 3 changes with doping (mark 50%); AlN alloys' static permittivity, 19% on 8 values (mark 20%); wurtzites' optical permittivity, 12% on 11 values (mark 10%) and 37% on 5 changes with doping (mark 50%), which misses.", "For AlN and its alloys alone, the sizes were off by these amounts: static permittivity −35 to +15% (9 values); constants e −13 to +24% (14 values); constants d −22 to +28% (9 values); coupling −4 to +94% (7 values); stiffness −16 to +14% (19 values); optical permittivity −6 to −3% (3 values).", "Most alloys' measured values are films' or resonators', and laboratories differ by up to about half, so that error may not all be the method's. Strained films, GaN's piezoelectric constants and hosts other than AlN, GaN and ZnO weren't checked against measurements.", "Against denser k-meshes, in three alloys, the semilocal permittivities, stiffnesses and e33 moved by 0.2% at most, and the shears' e by under 2%.", "In 8 polar cells VASP, along our DFT code's patterns of shifts, differed on average by 12.6% in the ions' part of ε33, 1.2% in e33 and 0.3% in C33.", "In 12 nitride alloys, the standard deviation between two or three quasi-random arrangements was 0 to 8% in e33, 1 to 12% in d33f and 0 to 5% in ε33."], "phases": {"wurtzite": {"static_permittivity_33": {"r²SCAN+rVV10": 11.2, "r²SCAN": 11.27, "PBEsol": 12.02, "LDA": 11.54, "HSE06": 10.85}, "static_permittivity_11": {"r²SCAN+rVV10": 9.82, "r²SCAN": 9.87, "PBEsol": 10.54, "LDA": 10.17, "HSE06": 9.49}, "optical_permittivity_33": {"r²SCAN+rVV10": 5.75, "r²SCAN": 5.73, "PBEsol": 6.39, "LDA": 6.16, "HSE06": 5.38}, "optical_permittivity_11": {"r²SCAN+rVV10": 5.51, "r²SCAN": 5.49, "PBEsol": 6.09, "LDA": 5.89, "HSE06": 5.18}, "e33_C_per_m2": {"r²SCAN+rVV10": 1.33, "r²SCAN": 1.27, "PBEsol": 1.28, "LDA": 1.34, "HSE06": 1.28}, "e31_C_per_m2": {"r²SCAN+rVV10": -0.59, "r²SCAN": -0.57, "PBEsol": -0.59, "LDA": -0.62, "HSE06": -0.57}, "e15_C_per_m2": {"r²SCAN+rVV10": -0.41, "r²SCAN": -0.38, "PBEsol": -0.4, "LDA": -0.43, "HSE06": -0.38}, "d33_pm_per_V": {"r²SCAN+rVV10": 6.4, "r²SCAN": 6.1, "PBEsol": 6.6, "LDA": 6.5, "HSE06": 6.1}, "d31_pm_per_V": {"r²SCAN+rVV10": -3.0, "r²SCAN": -2.8, "PBEsol": -3.1, "LDA": -3.1, "HSE06": -2.8}, "d15_pm_per_V": {"r²SCAN+rVV10": -5.3, "r²SCAN": -4.9, "PBEsol": -5.6, "LDA": -5.7, "HSE06": -4.8}, "d33f_pm_per_V": {"r²SCAN+rVV10": 4.4, "r²SCAN": 4.23, "PBEsol": 4.48, "LDA": 4.39, "HSE06": 4.2}, "e31f_C_per_m2": {"r²SCAN+rVV10": -1.05, "r²SCAN": -0.99, "PBEsol": -1.03, "LDA": -1.08, "HSE06": -0.99}, "thickness_coupling_kt2_percent": {"r²SCAN+rVV10": 5.6, "r²SCAN": 5.1, "PBEsol": 5.1, "LDA": 5.4, "HSE06": 5.3}, "C33_GPa": {"r²SCAN+rVV10": 301, "r²SCAN": 299, "PBEsol": 287, "LDA": 304, "HSE06": 305}, "C11_GPa": {"r²SCAN+rVV10": 296, "r²SCAN": 294, "PBEsol": 279, "LDA": 294, "HSE06": 300}, "C12_GPa": {"r²SCAN+rVV10": 127, "r²SCAN": 123, "PBEsol": 120, "LDA": 128, "HSE06": 125}, "C13_GPa": {"r²SCAN+rVV10": 103, "r²SCAN": 100, "PBEsol": 99, "LDA": 105, "HSE06": 102}, "C44_GPa": {"r²SCAN+rVV10": 77, "r²SCAN": 78, "PBEsol": 71, "LDA": 74, "HSE06": 80}, "sound_speed_along_c_km_per_s": {"r²SCAN+rVV10": 7.58, "r²SCAN": 7.56, "PBEsol": 7.4, "LDA": 7.53, "HSE06": 7.61}, "gap_eV": {"r²SCAN+rVV10": 1.71, "r²SCAN": 1.72, "PBEsol": 1.28, "LDA": 1.43, "HSE06": 2.48}, "lattice_constants_A": {"r²SCAN+rVV10": [3.315, 5.339], "r²SCAN": [3.322, 5.35], "PBEsol": [3.318, 5.35], "LDA": [3.29, 5.308], "HSE06": [3.316, 5.335]}, "what_explains_them_in_r²SCAN+rVV10": {"c_over_a": 1.61, "mean_u": 0.38, "least_and_most_buckling_of_a_column_A": [0.51, 0.8], "volume_per_cation_site_A3": 25.41, "density_g_per_cm3": 5.548, "by_element": {"Al": {"coordination": 4.0, "bond_A": 1.915, "bader_charge_e": 2.49, "born_charge_11_33_e": [2.59, 2.72], "shift_against_N_pm_per_MV_per_cm": 0.21, "shift_against_N_pm_per_percent_of_strain": 0.68}, "In": {"coordination": 4.0, "bond_A": 2.137, "bader_charge_e": 1.55, "born_charge_11_33_e": [2.75, 2.92], "shift_against_N_pm_per_MV_per_cm": 0.32, "shift_against_N_pm_per_percent_of_strain": 1.5}, "N": {"coordination": 3.6, "bond_A": 1.992, "bader_charge_e": -2.02, "born_charge_11_33_e": [-2.67, -2.82]}}, "largest_shear_stress_that_the_held_shape_leaves_GPa": 0.6, "effective_polar_frequency_11_33_per_cm": [549, 514], "ions'_part_of_the_permittivity_33": {"linear": 5.45, "between fields of ±1 MV/cm": 5.45}, "with_the_ions_clamped": {"e33_C_per_m2": -0.66, "C33_GPa": 392}, "ions'_part_of_e33_C_per_m2": {"linear": 1.98, "between strains of ±0.5%": 1.98}}}}, "changes": {"from": "AlN, stress-free", "the wurtzite phase's static permittivity along c": {"r²SCAN+rVV10": 2.05, "r²SCAN": 2.1, "PBEsol": 2.23, "LDA": 2.01, "HSE06": 1.7, "methods_agree_on_the_sign": "yes"}, "the wurtzite phase's e33, in C/m²": {"r²SCAN+rVV10": -0.18, "r²SCAN": -0.19, "PBEsol": -0.31, "LDA": -0.3, "HSE06": -0.25, "methods_agree_on_the_sign": "yes"}, "the wurtzite phase's d33 with its plane clamped, in pm/V": {"r²SCAN+rVV10": 0.48, "r²SCAN": 0.42, "PBEsol": 0.0, "LDA": -0.04, "HSE06": 0.18, "methods_agree_on_the_sign": "too close to tell"}, "the wurtzite phase's thickness coupling kt², in %": {"r²SCAN+rVV10": -1.2, "r²SCAN": -1.3, "PBEsol": -2.5, "LDA": -2.5, "HSE06": -1.8, "methods_agree_on_the_sign": "yes"}, "the wurtzite phase's C33, in GPa": {"r²SCAN+rVV10": -83, "r²SCAN": -85, "PBEsol": -67, "LDA": -67, "HSE06": -76, "methods_agree_on_the_sign": "yes"}}, "r²SCAN+rVV10_structure_of_the_wurtzite_phase": {"cell_A": [[9.946, 0.0, 0.0], [0.0, 11.485, 0.0], [0.0, 0.0, 10.677]], "fractional_positions": {"Al": "0.9942 0.0093 0.0006; 0.1604 0.2442 0.9939; 0.9914 0.0091 0.5026; 0.1552 0.2521 0.5049; 0.9937 0.1730 0.7482; 0.1547 0.4102 0.7468; 0.9938 0.6656 0.2611; 0.9903 0.4946 0.5087; 0.9928 0.6569 0.7431; 0.3352 0.1758 0.2559; 0.5060 0.4141 0.2545; 0.5097 0.2524 0.4959; 0.5088 0.9240 0.2574; 0.5091 0.9195 0.7476; 0.8337 0.2505 0.9827; 0.6736 0.0042 0.5019; 0.8341 0.2504 0.5115; 0.6714 0.1664 0.7390; 0.8315 0.4145 0.7450; 0.6694 0.4947 0.9941; 0.8341 0.9138 0.2594; 0.6766 0.4963 0.5050; 0.8351 0.7428 0.5009; 0.6783 0.6610 0.7475", "In": "0.9970 0.1674 0.2491; 0.1616 0.4116 0.2529; 0.9915 0.4921 0.9921; 0.1542 0.7519 0.0032; 0.1619 0.9243 0.2478; 0.1526 0.7519 0.4984; 0.1597 0.9218 0.7523; 0.3382 0.0057 0.0070; 0.5064 0.2512 0.0034; 0.3375 0.0100 0.4938; 0.3325 0.1704 0.7419; 0.5082 0.4152 0.7446; 0.3291 0.4891 0.0012; 0.5092 0.7493 0.9936; 0.3356 0.6682 0.2513; 0.3330 0.4876 0.4975; 0.5142 0.7555 0.5069; 0.3322 0.6661 0.7475; 0.6764 0.0041 0.0011; 0.6703 0.1648 0.2561; 0.8273 0.4172 0.2547; 0.8377 0.7496 0.0037; 0.6675 0.6657 0.2524; 0.8331 0.9140 0.7394", "N": "0.9771 0.9953 0.1791; 0.1797 0.2386 0.1743; 0.9934 0.1702 0.4520; 0.1417 0.4085 0.4524; 0.9960 0.0218 0.6783; 0.1473 0.2545 0.6830; 0.9972 0.1681 0.9339; 0.1600 0.3957 0.9265; 0.9960 0.5155 0.1915; 0.1482 0.7434 0.2055; 0.9814 0.6510 0.4392; 0.1473 0.9327 0.4479; 0.9952 0.4947 0.6910; 0.1450 0.7434 0.6970; 0.9968 0.6603 0.9170; 0.1516 0.9315 0.9547; 0.3535 0.0137 0.2121; 0.4909 0.2564 0.2052; 0.3301 0.1941 0.4385; 0.5250 0.4110 0.4366; 0.3487 0.9886 0.6928; 0.5171 0.2424 0.6727; 0.3217 0.1781 0.9400; 0.5143 0.4237 0.9406; 0.3482 0.4891 0.2046; 0.5015 0.7718 0.1952; 0.3361 0.6684 0.4521; 0.5214 0.9292 0.4329; 0.3155 0.4855 0.6976; 0.5235 0.7556 0.7081; 0.3291 0.6656 0.9477; 0.5055 0.9219 0.9230; 0.6729 0.9857 0.2018; 0.8312 0.2527 0.1615; 0.6750 0.1675 0.4571; 0.8327 0.4099 0.4580; 0.6566 0.0073 0.6807; 0.8326 0.2520 0.6910; 0.6805 0.1728 0.9189; 0.8156 0.4064 0.9250; 0.6509 0.4938 0.1743; 0.8477 0.7568 0.2057; 0.6839 0.6538 0.4511; 0.8350 0.9154 0.4461; 0.6836 0.5059 0.6821; 0.8357 0.7343 0.6802; 0.6759 0.6480 0.9276; 0.8522 0.9223 0.9369"}}, "run_times": ["one phase's search with PET-MAD, and its r²SCAN+rVV10 relaxations in our DFT code (96 atoms): 126 s on 4 vCPUs (AMD EPYC).", "one phase's search with PET-MAD, and its r²SCAN+rVV10 relaxations in our DFT code (96 atoms): 131 s on 8 vCPUs (AMD EPYC).", "r²SCAN+rVV10 relaxations and responses to fields and strains, for 1 phase, in our DFT code (96 atoms): 76 s on one H100.", "the phases relaxed again in r²SCAN, in our DFT code, with steps from PET-MAD (96 atoms): 46 s on 4 vCPUs (AMD EPYC).", "r²SCAN relaxations and responses to fields and strains, for 1 phase, in our DFT code (96 atoms): 44 s on one H100.", "the phases relaxed again in PBEsol, in our DFT code, with steps from PET-MAD (96 atoms): 39 s on 4 vCPUs (AMD EPYC).", "PBEsol relaxations and responses to fields and strains, for 1 phase, in our DFT code (96 atoms): 49 s on one H200.", "the phases relaxed again in LDA, in our DFT code, with steps from PET-MAD (96 atoms): 46 s on 4 vCPUs (AMD EPYC).", "LDA relaxations and responses to fields and strains, for 1 phase, in our DFT code (96 atoms): 42 s on one H200.", "HSE06 relaxations and responses to fields and strains, for 1 phase, in our DFT code (96 atoms): 175 s on one H100."]}